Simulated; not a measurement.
{"series": "H replaced by I (1/9 for each (1×1) cell), on H-ended (111) faces of the class: group IV", "what_changes": "the material, and with it the slab's cell and thickness", "about": "These values are gathered from the members' own records, and the series may have further members that aren't given here. A pair of members is compared in the methods that have both. The methods disagree on it if two put it in opposite orders, each by more than any stated margin, and it's otherwise too close to tell if one is within that margin. Signs are counted likewise. A percentage is null where the mean size is within the margin. Agreement between methods doesn't show that they're right.", "quantities": [{"quantity": "the mean energy of H(surface) + HI(g) → I(surface) + H₂(g), in eV", "methods_and_checks": ["r²SCAN+rVV10, on the lowest structures that a search on learned potentials and DFT's relaxations found. A mean or a change counts from the starting surface. RPBE, rev-vdW-DF2 and HSE06 are single points on the r²SCAN+rVV10 structures and lattice, and of those only rev-vdW-DF2 has dispersion. The cell keeps the untreated lattice, so a modified layer can be strained. Energies have no zero-point, thermal or spin–orbit terms, and none is a barrier. Against measurements, r²SCAN+rVV10 overbound atoms on metals by a mean 12% of their bonds (28% for halogens), where RPBE erred by 5%, and its shifts of levels were off by 38%. Both missed our marks. No binding energy was checked on a semiconductor."], "members": [{"member": "Ge(111), with one H on each top Ge atom, at 0.8 per nm²", "note": "The added atoms lie on the surface, and break none of its back bonds.", "r²SCAN+rVV10": -1.07, "RPBE": -0.8, "rev-vdW-DF2": -1.09, "HSE06": -0.82}, {"member": "Si(111), with one H on each top Si atom, at 0.9 per nm²", "note": "The added atoms lie on the surface, and break none of its back bonds.", "r²SCAN+rVV10": -1.01, "RPBE": -0.68, "rev-vdW-DF2": -1.0, "HSE06": -0.75}], "agreement": {"margin": 0.03, "all methods": {"on_each_member's_sign": {"agree": 2, "disagree": 0}, "on_each_pair's_order": {"agree": 1, "disagree": 0}}, "RPBE against r²SCAN+rVV10": {"on_each_member's_sign": {"agree": 2, "disagree": 0}, "on_each_pair's_order": {"agree": 1, "disagree": 0}, "mean_difference": 0.3, "mean_absolute_difference_as_percent_of_the_mean_size": 28.8, "mean_absolute_difference_in_changes_between_members_as_percent_of_their_mean_size": 100.0}, "rev-vdW-DF2 against r²SCAN+rVV10": {"on_each_member's_sign": {"agree": 2, "disagree": 0}, "on_each_pair's_order": {"agree": 1, "disagree": 0}, "mean_difference": -0.005, "mean_absolute_difference_as_percent_of_the_mean_size": 1.4, "mean_absolute_difference_in_changes_between_members_as_percent_of_their_mean_size": 50.0}, "HSE06 against r²SCAN+rVV10": {"on_each_member's_sign": {"agree": 2, "disagree": 0}, "on_each_pair's_order": {"agree": 1, "disagree": 0}, "mean_difference": 0.255, "mean_absolute_difference_as_percent_of_the_mean_size": 24.5, "mean_absolute_difference_in_changes_between_members_as_percent_of_their_mean_size": 16.7}}}, {"quantity": "the rise of the vacuum level over the slab's inside, in eV", "methods_and_checks": ["r²SCAN+rVV10, on the lowest structures that a search on learned potentials and DFT's relaxations found. A mean or a change counts from the starting surface. RPBE, rev-vdW-DF2 and HSE06 are single points on the r²SCAN+rVV10 structures and lattice, and of those only rev-vdW-DF2 has dispersion. The cell keeps the untreated lattice, so a modified layer can be strained. Energies have no zero-point, thermal or spin–orbit terms, and none is a barrier. Against measurements, r²SCAN+rVV10 overbound atoms on metals by a mean 12% of their bonds (28% for halogens), where RPBE erred by 5%, and its shifts of levels were off by 38%. Both missed our marks. No binding energy was checked on a semiconductor."], "members": [{"member": "Ge(111), with one H on each top Ge atom, at 0.8 per nm²", "r²SCAN+rVV10": 0.27, "RPBE": 0.25, "rev-vdW-DF2": 0.25, "HSE06": 0.28}, {"member": "Si(111), with one H on each top Si atom, at 0.9 per nm²", "r²SCAN+rVV10": 0.17, "RPBE": 0.16, "rev-vdW-DF2": 0.16, "HSE06": 0.19}], "agreement": {"margin": 0.03, "all methods": {"on_each_member's_sign": {"agree": 2, "disagree": 0}, "on_each_pair's_order": {"agree": 1, "disagree": 0}}, "RPBE against r²SCAN+rVV10": {"on_each_member's_sign": {"agree": 2, "disagree": 0}, "on_each_pair's_order": {"agree": 1, "disagree": 0}, "mean_difference": -0.015, "mean_absolute_difference_as_percent_of_the_mean_size": 6.8, "mean_absolute_difference_in_changes_between_members_as_percent_of_their_mean_size": 10.0}, "rev-vdW-DF2 against r²SCAN+rVV10": {"on_each_member's_sign": {"agree": 2, "disagree": 0}, "on_each_pair's_order": {"agree": 1, "disagree": 0}, "mean_difference": -0.015, "mean_absolute_difference_as_percent_of_the_mean_size": 6.8, "mean_absolute_difference_in_changes_between_members_as_percent_of_their_mean_size": 10.0}, "HSE06 against r²SCAN+rVV10": {"on_each_member's_sign": {"agree": 2, "disagree": 0}, "on_each_pair's_order": {"agree": 1, "disagree": 0}, "mean_difference": 0.015, "mean_absolute_difference_as_percent_of_the_mean_size": 6.8, "mean_absolute_difference_in_changes_between_members_as_percent_of_their_mean_size": 10.0}}}]}